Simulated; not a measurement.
{"formula": "SrIr2O6", "space_group": "P-31m", "property": "dielectric response", "method": {"name": "r²SCAN finite displacements for the vibrations and the Born charges, by forces and Berry phases, and PBEsol+U (U = 2.5 eV on Ir) perturbation theory for the electronic permittivity, at 0 K, in its magnetic order and averaged over that order's domains", "program": "dft", "known_error": "In our tests on magnetic insulators, nearly all with a U, PBEsol's electronic permittivity on its own structures was typically 17% above the measured one (17 crystals, whose mean errors ran from 5 to 40%), and in CrN, where it stood in as it does here, both permittivities were about 35% above those of one measured film, but no tested crystal had a moment on a 4d or 5d metal."}, "notes": ["The indices and the reflectance, at normal incidence, hold well below the gap and above the vibrations, and the polarisability is by Clausius and Mossotti's relation. A single permittivity is a mean over directions, and the single index and the reflectance follow from the mean electronic permittivity. The principal indices are listed lowest first, and the birefringence is their spread.", "Tensors have x along a and y in the plane of a and b, and a Born tensor is that of the atom at its site's listed position, with a row for each direction of the field.", "The listed frequencies are harmonic, at Γ and transverse, with each degenerate set given once. Stability away from Γ wasn't calculated.", "The remaining notes are on the crystal's structure and ground state.", "The ground state's two gaps alone don't show whether spin–orbit coupling has inverted the bands.", "With spin–orbit coupling a gap in r²SCAN is usually too narrow, unless the bands are inverted, so it needn't be nearer the real one than the gap without.", "The magnetic orders were compared without spin–orbit coupling, which is strong on Ir, and can change which is lowest.", "r²SCAN can choose the wrong magnetic order, or give one to a crystal that really has none."], "caution": "Some of these results are doubtful; see the notes after them.", "values": {"static_permittivity": 22.6, "electronic_permittivity": 17.8, "ionic_permittivity": 4.75, "refractive_index": 4.22, "principal_refractive_indices": [2.429, 4.874, 4.874], "birefringence": 2.446, "reflectance_below_the_gap": 0.38, "electronic_polarisability_Å3_per_formula_unit": 25.6, "static_permittivity_tensor": [[28.1, 0, 0], [0, 28.1, 0], [0, 0, 11.5]], "electronic_permittivity_tensor": [[23.8, 0, 0], [0, 23.8, 0], [0, 0, 5.9]], "born_charges_e": [{"site": "Sr", "mean": 2.62, "tensor": [[2.04, 0, 0], [0, 2.04, 0], [0, 0, 3.78]]}, {"site": "Ir", "mean": 3.58, "tensor": [[4.09, 0, 0], [0, 4.09, 0], [0, 0, 2.55]]}, {"site": "O", "mean": -1.63, "tensor": [[-0.42, 0, 0.48], [0, -2.99, 0], [-0.59, 0, -1.48]]}], "infrared_active_frequencies_cm-1": [122, 130, 238, 312, 530, 542, 576], "permittivity_that_each_adds": [1.08, 1.41, 0.03, 0.31, 0.53, 0.44, 0.96], "other_optical_frequencies_cm-1": [162, 239, 273, 339, 491, 520, 580, 594, 671], "highest_polar_longitudinal_frequency_cm-1": 601}, "structure": {"cell": {"a": 5.246, "c": 5.305}, "sites": [["Sr", "1a", 0, 0, 0], ["Ir", "2d", "1/3", "2/3", 0.5], ["O", "6k", 0.3708, 0, 0.3025]], "relaxed_in": "r²SCAN", "starting_structure": "a calculated one, made by putting other elements into a structure from the Materials Project or the Crystallography Open Database and relaxing it with the learned potential PET-OMat"}, "ground_state": {"method": "r²SCAN", "program": "dft", "energy_above_hull_meV_per_atom": 13, "magnetic_order": "antiferromagnetic", "kind_of_order_is_decided_in_this_method": false}, "notes_on_the_results": {"notes": ["Perturbation theory here doesn't take r²SCAN with spin, so the electronic permittivity is PBEsol+U's, on the same structure. HSE06 gave no electronic permittivity. The response to a field didn't converge with the k-points of our usual mesh, and no finer one was run. So PBEsol stood in for HSE06, with a U of 2.5 eV on Ir. In our tests PBEsol+U's value was 8 to 34% above HSE06's in seven magnets, and 81% in one with a narrow gap, so it doesn't compare well with another crystal's in HSE06.", "Of the 4.75 that the ions add to the mean permittivity, 1.41 comes from the vibration at 130 cm⁻¹ (kinetic energy 69% Sr and 25% O), 1.08 from that at 122 cm⁻¹ (84% Sr and 13% Ir) and 0.96 from that at 576 cm⁻¹ (97% O). The polar vibrations' mean frequency, weighted by what each adds and taken over inverse squares, is 170 cm⁻¹.", "The lowest optical vibration's kinetic energy is 84% Sr and 13% Ir, and the highest one's 100% O.", "Spin–orbit coupling more than halves the gap in r²SCAN, so these values, which leave it out, may be far off.", "With so narrow a gap the electronic permittivity can be far off.", "The structure's symmetry forbids piezoelectricity.", "For comparison, the crystal was relaxed again and calculated wholly in PBEsol, with a U of 2.5 eV on Ir. Its volume there is 1.1% smaller. That gives a mean electronic permittivity of 15.79 and a static one of 20.8, with the lowest vibration at 120 cm⁻¹. That relaxation, and any run in PBEsol with phonons or Berry phases, count in this record's times, but not in its values.", "The remaining notes are on the crystal's structure and ground state.", "The magnetic order is undecided, since the states that were compared may fill their orbitals differently.", "In its magnetic order, a distortion strains the crystal by up to 1.7% and shifts atoms by up to 0.04 Å, which is averaged out in the structure that is given.", "Without a U, the gap in r²SCAN of a compound with moments on an open d shell can be several times too narrow.", "By the formula's charges, its Ir has four 5d electrons, and in an octahedron spin–orbit coupling usually leaves such an ion with no moment (J = 0). So the real crystal may well have no moments on Ir, and no order of them. In our tests K₂OsBr₆ and Ba₂YIrO₆ kept their moments even with the coupling, though both are really non-magnetic (Warzanowski et al., doi:10.1103/PhysRevB.108.125120, 2023; and Hammerath et al., arXiv:1707.06027, 2017)."]}, "run_times": {"this_property": ["r²SCAN finite-difference Γ-point phonons with their ground state (18 atoms, 150 k-points, spin-polarised): 13 min on 16 vCPUs (AMD EPYC).", "r²SCAN single point with Berry-phase polarisation, 16 runs (18 atoms, 196 k-points, spin-polarised): 56 s to 4.1 min each on 16 vCPUs (AMD EPYC), summing to 29 min.", "HSE06 single point (18 atoms, 36 k-points, spin-polarised): 4.2 min on 16 vCPUs (Intel Xeon).", "HSE06 DFPT permittivity and Born charges with their ground state (18 atoms, 36 k-points, spin-polarised): 26 min on 32 vCPUs (AMD EPYC).", "PBEsol+U single point, 18 runs (18 atoms, spin-polarised): from 4 s (18 k-points, light settings) to 37 s (36 k-points) on 4 vCPUs, summing to 3.9 min.", "PBEsol+U single point, 3 runs (18 atoms, spin-polarised): from 7 s to 15 s (both of those: 150 k-points) on 16 vCPUs (AMD EPYC), summing to 31 s.", "PBEsol+U search for the lowest filling of the orbitals, 3 runs (18 atoms, 12 k-points, spin-polarised, light settings): 3 to 7 s each on 4 vCPUs, summing to 17 s.", "PBEsol+U single point with band energies, 5 runs (18 atoms, 150 k-points, spin-polarised): from 9 s (bands at 30 k-points) to 47 s (bands at 176 k-points) on 16 vCPUs (AMD EPYC), summing to 1.9 min.", "PBEsol+U DFPT permittivity and Born charges with their ground state (18 atoms, 150 k-points, 600-point k-mesh for the field's response in a reduced basis, spin-polarised): 4.3 min on 32 vCPUs (AMD EPYC).", "PBEsol+U relaxation (18 atoms, 72 k-points, spin-polarised, 7 steps): 59 s on 16 vCPUs (Intel Xeon).", "PBEsol+U DFPT Γ-point phonons, permittivity and Born charges with their ground state (18 atoms, 150 k-points, 600-point k-mesh for the field's response in a reduced basis, spin-polarised): 24 min on 32 vCPUs (Intel Xeon).", "Together these used 43 vCPU-hours."]}}